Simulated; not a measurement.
{"formula": "FePtSbO6", "space_group": "P-31c", "property": "Mössbauer parameters", "of": {"nucleus": "121Sb"}, "method": {"name": "r²SCAN", "program": "dft", "known_error": "In our tests its isomer shifts missed 16 measured ones by 0.5 mm/s on average, and its quadrupole couplings missed 83 measured ones of various elements, three of them Sb's, by 10% in the median."}, "notes": ["Those differ slightly, which adds to the error of any difference between the runs, and can by itself fail a check.", "The parameters are for atoms at rest. Velocities are for the γ ray of 37.13 keV. They are calculated without the U, on the structure and in the magnetic order that r²SCAN+U gave. The coupling is eQVzz, for the ground level's tabulated quadrupole moment Q of −543 mb (Stone, IAEA, INDC(NDS)-0833, 2021).", "The hyperfine field rests on the calculated magnetic order, leaves out its orbital and dipolar parts, and isn't given as a value. At Sb in Pd₂MnSb it was 15% too large (Phys. Rev. C 13, OSTI 7362589).", "The isomer shift is against InSb, from the density at the nucleus by a straight line that is fitted to the measured shifts of 16 sites. In our tests that line put InSb itself at +0.47 mm/s, and not at zero. How well it ranks similar crystals hasn't been tested.", "Spin–orbit coupling is left out, which can move the gradients at and beside Pt and Sb. In our tests it moved some heavy elements' by next to nothing, and Bi's in Bi₂Se₃ by over half.", "The gradients are those of the magnetic state, whose order, uneven filling of the orbitals or slight distortion can give a site a gradient or an asymmetry that the structure's symmetry forbids.", "The remaining notes are on the crystal's structure and ground state.", "In our tests on oxides, the gap in r²SCAN with a U missed measured ones by 0.5 eV on average, and was about as often too wide as too narrow.", "r²SCAN+U can choose the wrong magnetic order, or give one to a crystal that really has none."], "values": {"sites": {"Sb": {"isomer_shift_mm_per_s": 6.82, "quadrupole_coupling_mm_per_s": -2.62, "Vzz_1e21_V_per_m2": 5.96, "asymmetry": 0, "Vzz_axis": "along c", "contact_hyperfine_field_T": null}}}, "structure": {"cell": {"a": 5.134, "c": 8.672}, "sites": [["Fe", "2b", 0, 0, 0], ["Pt", "2c", "1/3", "2/3", 0.25], ["Sb", "2d", "2/3", "1/3", 0.25], ["O", "12i", 0.0025, 0.3404, 0.6277]], "relaxed_in": "r²SCAN+U (U = 2.5 eV on Fe)", "starting_structure": "a calculated one from the Alexandria database"}, "ground_state": {"method": "r²SCAN+U", "program": "dft", "energy_above_hull_meV_per_atom": 64, "magnetic_order": "antiferromagnetic"}, "notes_on_the_results": {"notes": ["At Sb the calculation gives a contact hyperfine field of zero.", "By Löwdin's projections, Sb's valence shell holds 1.04 s and 1.75 p electrons, of which the p orbital along the axis of Vzz holds 0.57 electrons, and the two across it 0.59 each on average. These counts move charge from anions to cations, so they compare only between sites with like neighbours, and to about 0.03 electron. In our tests an imbalance of under 0.2 electron followed the gradient poorly. In a few test crystals an s electron was worth about −19 mm/s of shift, and a p electron +1."]}, "run_times": {"this_property": ["r²SCAN single point (18 atoms, 48 k-points, spin-polarised): 11 s on 4 vCPUs (AMD EPYC).", "r²SCAN single point (18 atoms, 320 k-points, spin-polarised): 15 s on 16 vCPUs (AMD EPYC).", "r²SCAN single point with electric field gradients (18 atoms, 320 k-points, spin-polarised): 23 s on 16 vCPUs (AMD EPYC).", "r²SCAN single point (18 atoms, 320 k-points, spin-polarised): 33 s on 16 vCPUs (AMD EPYC).", "Together these used 20 vCPU-minutes."]}}